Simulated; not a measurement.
{"formula": "TaS2", "space_group": "R-3m", "property": "lattice thermal conductivity", "of": {"temperature_K": 600}, "method": {"name": "the phonons' Boltzmann equation by relaxation times, with three-phonon and isotope scattering but none by electrons, and wave-like tunnelling between branches, on forces from r²SCAN+rVV10", "program": "The DFT code and phono3py 4.13, with our own scripts for the force constants", "known_error": "In our tests near 300 K, some in PBEsol, crystals that were too anharmonic for this method or had imaginary modes came out at 0.3 to 4 times the measured value."}, "notes": ["As calculated, the crystal has no gap, or one of under 0.1 eV. Heat that electrons carry, which is most of a good metal's, is left out, and so is their scattering of phonons.", "Wavevectors q are in the reciprocal axes of the conventional cell.", "The values leave out spin–orbit coupling."], "caution": "Some of these results are doubtful; see the notes after them.", "values": {"conductivity_W_per_m_K": null}, "structure": {"cell": {"a": 3.365, "c": 36.175}, "sites": [["Ta", "6c", 0, 0, 0.0824], ["S", "6c", 0, 0, 0.2088], ["S", "6c", 0, 0, 0.3738]], "relaxed_in": "r²SCAN+rVV10", "starting_structure": "a calculated one from the Materials Project"}, "ground_state": {"method": "r²SCAN+rVV10", "program": "dft", "energy_above_hull_meV_per_atom": 26, "magnetic_order": "none"}, "notes_on_the_results": {"notes": ["The conductivity isn't settled, since the fitted force constants give imaginary phonons, among them one of 41i cm⁻¹ at q = (3/11, 0, 2/3) (in the Brillouin zone of R-3m), with 91% of its kinetic energy on Ta. That may be the fit's error or a real instability.", "With the imaginary modes simply left out, phono3py gives 0.63 W/(m K) at 600 K, as a mean over directions, with principal values from 0.39 to 0.75. That is by relaxation times and tunnelling, and without four-phonon scattering. It may be far off, and counts as no value. In our test in DFT, five real crystals with modes of up to 110i cm⁻¹ came out at 0.3 to 1.9 times their measured conductivities.", "A separate calculation of its harmonic spectrum, by frozen waves, found no imaginary mode at its own wavevectors.", "The remaining notes are on the crystal's structure and ground state.", "The crystal lies 26 meV per atom above another structure of this formula, a measured one (COD 9007815) in space group P6_3/mmc."]}, "run_times": {"this_property": ["Drawing of randomly displaced supercells: 1 s on 4 vCPUs (Intel Xeon).", "r²SCAN+rVV10 single point, 128 runs: from 7 s (18 atoms, 50 k-points) to 37 s (24 atoms, 40 k-points) on 16 vCPUs, summing to 35 min.", "phono3py, harmonic phonons, after a fit of force constants to given forces (6 atoms, 2,025 q-points): 10 s on 16 vCPUs (Intel Xeon).", "phono3py, phonon Boltzmann transport by relaxation times with three-phonon scattering, after a fit of force constants to given forces (6 atoms, 2,025 q-points): 1.8 min on 16 vCPUs (Intel Xeon).", "Together these used 9.8 vCPU-hours."]}}